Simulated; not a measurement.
{"formula": "La3Cu3Bi4", "space_group": "I-43d", "property": "refractive index and optical absorption", "method": {"name": "r²SCAN+rVV10 by independent particles, moved to HSE06's gap, without excitons, local fields, phonons or spin–orbit coupling", "program": "dft", "known_error": "In our test on PbTe, whose gap spin–orbit coupling nearly closes, this method falsely made it a solar cell of 28% efficiency."}, "notes": ["If p, d or f levels of Bi form a band edge, spin–orbit coupling mixes them, which can brighten a weak or forbidden transition, though not one that parity forbids. r²SCAN+rVV10 misplaces the f levels of La, so the transitions from or to them are unreliable.", "The onsets share the error of HSE06's gap. In our tests on 56 compounds of Tl, Pb or Bi, HSE06 without spin–orbit coupling missed the measured gap by 0.5 eV on average, and was usually too wide.", "The remaining notes are on the crystal's structure and ground state.", "The ground state's band edges weren't searched for again with spin–orbit coupling, so its gap with that may be too wide. The ground state's two gaps alone don't show whether spin–orbit coupling has inverted the bands.", "With spin–orbit coupling a gap in r²SCAN+rVV10 is usually too narrow, unless the bands are inverted, so it needn't be nearer the real one than the gap without."], "caution": "Some of these results are doubtful; see the notes after them.", "values": {"refractive_index_at_long_wavelengths": 4.88, "electronic_permittivity": 23.8, "refractive_index_at_589_nm": 4.61, "abbe_number": null, "onset_of_direct_absorption_at_1_per_μm_eV": 0.77, "onset_above_band_gap_eV": 0.23, "onset_of_direct_absorption_at_10_per_μm_eV": 1.21, "direct_absorption_at_589_nm_per_μm": 58, "efficiency_of_an_ideal_solar_cell_0.5_μm_thick_by_direct_absorption_percent": 14.2}, "structure": {"cell": {"a": 10.024}, "sites": [["La", "12a", 0.375, 0, 0.25], ["Cu", "12b", 0.875, 0, 0.25], ["Bi", "16c", 0.0805, 0.0805, 0.0805]], "relaxed_in": "r²SCAN+rVV10", "starting_structure": "a calculated one from the Materials Project"}, "ground_state": {"method": "r²SCAN+rVV10", "program": "dft", "energy_above_hull_meV_per_atom": 8, "magnetic_order": "none"}, "notes_on_the_results": {"notes": ["Spin–orbit coupling takes much of HSE06's gap, so this spectrum, which lacks it, may be far from the real one.", "Every transition is moved up by 0.12 eV, which makes the least direct gap 0.60 eV, as in HSE06. The band gap in HSE06 is 0.53 eV, and without phonons nothing is absorbed between the two.", "The transition across r²SCAN+rVV10's least direct gap, at Γ, is weak: its Kane energy 2|p|²/m is 0.29 eV, as a mean over polarisations. Several states lie at each end, and the Kane energy is summed over those at one end. The first transition at that point whose mean Kane energy is 1 eV or more lies 0.66 eV higher.", "Up to 8 eV, the mean ε₂, smoothed, has a peak of 33 at 1.8 eV.", "Light of 589 nm lies above the direct gap, so the index there is the real part of a complex one, which we haven't tested and which can change fast with the wavelength. The index doesn't rise from 656 nm to 486, where it is 4.85 and 4.10, so it has no Abbe number.", "Sunlight (AM1.5G) offers 65.6 mA/cm² above the band gap of 0.53 eV, of which a film 500 nm thick on a mirror, with no reflection at its front, absorbs 57.2 by direct transitions. With only the radiative loss of a perfect absorber with that gap, a film's efficiency would be 14.2%.", "Spin–orbit coupling, which is left out, narrows the least direct gap by 0.19 eV, and may move the onsets by as much. A solar cell's efficiency could be far from this one.", "Spin–orbit coupling may invert these bands, which would make this spectrum's edge false.", "The remaining notes are on the crystal's structure and ground state.", "In r²SCAN+rVV10, a gap as narrow as this crystal's is often half the real one, or less."]}, "run_times": {"this_property": ["HSE06 single point with band energies (20 atoms, 3×3×3 k-mesh, bands at 3 k-points): 1.8 min on 16 vCPUs (AMD EPYC).", "r²SCAN+rVV10 single point with independent-particle optics, 2 runs (20 atoms, 4×4×4 k-mesh): 1.7 min (1 k-point for the optics, 98 empty bands) and 32 min (164 empty bands) on 4 vCPUs (AMD EPYC).", "Together these used 2.7 vCPU-hours."]}}